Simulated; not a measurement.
{"series": "Ru(CH3)Cp(CO)2* + O* → Ru(CH2)Cp(CO)2* + OH* (Cp is cyclopentadienyl, C5H5) on Ru(0001)", "what_changes": "the layer that covers the face", "about": "These values are gathered from the members' own records, and the series may have further members that aren't given here. A pair of members is compared in the methods that have both. The methods disagree on it if two put it in opposite orders, each by more than any stated margin, and it's otherwise too close to tell if one is within that margin. Signs are counted likewise. A percentage is null where the mean size is within the margin. Agreement between methods doesn't show that they're right.", "quantities": [{"quantity": "the top above the reactants, in eV", "methods_and_checks": ["Plane-wave PAW DFT. rev-vdW-DF2 made the structures and vibrations, from starts that learned potentials proposed, and r²SCAN+rVV10, optB88-vdW and RPBE are single points on those structures. optB88-vdW is close kin to rev-vdW-DF2, so their agreement shows little. RPBE has no dispersion, so it binds large fragments too weakly, to the slab and to each other. A star marks what is adsorbed. Energies are electronic, with no zero-point energy unless they say so. PET-MAD ran with D3 dispersion. A covered cell keeps its whole layer, and no barrier to getting through that is counted. Against 15 barriers of small molecules on Ru, Rh, Ir and NiAl, derived from measurements (three are those of functionals that match molecular beams, one of them RPBE), the mean absolute error was 0.41 eV (46% of the mean size) in rev-vdW-DF2, 0.50 (55%) in r²SCAN+rVV10, 0.35 (39%) in optB88-vdW and 0.16 (18%) in RPBE. On average rev-vdW-DF2 put the 7 from the gas 0.56 eV (77%) too low, the 5 splittings on the surface 0.29 eV (31%) too low and the 3 recombinations 0.28 eV (22%) too high. In rev-vdW-DF2, 29 differences between them of over 0.2 eV (0.87 on average) were 58% off, and 86% had the right sign. So rev-vdW-DF2 missed our pass mark (0.2 eV and 25%, with differences under 50% off and 85% right in sign). RPBE met it. Trends between faces are barely tested. No measured case had a halogen, a precursor or a large ligand, or was on Mo or a silicide. That check is of clean faces. Among spectators only two values were checked, water's binding among O on Ru and CO's barrier to burning among O on Rh (with 0.44 of a layer, against the measured 0.5), and the mean absolute error was 0.18 eV (20% of the mean size) in rev-vdW-DF2, 0.33 (37%) in r²SCAN+rVV10, 0.18 (21%) in optB88-vdW and 0.27 (30%) in RPBE. These are too few for a pass."], "members": [{"member": "none", "rev-vdW-DF2": 1.33, "r²SCAN+rVV10": 1.38, "optB88-vdW": 1.41, "RPBE": 1.41}, {"member": "O*, 16 in the cell, or 10.1 a nm²", "note": "Its own record lists doubts.", "rev-vdW-DF2": 1.83, "r²SCAN+rVV10": 2.2, "optB88-vdW": 1.68, "RPBE": 0.6}], "agreement": {"margin": 0.05, "all methods but RPBE": {"on_each_member's_sign": {"agree": 2, "disagree": 0}, "on_each_pair's_order": {"agree": 1, "disagree": 0}}, "all methods": {"on_each_member's_sign": {"agree": 2, "disagree": 0}, "on_each_pair's_order": {"agree": 0, "disagree": 1}}, "r²SCAN+rVV10 against rev-vdW-DF2": {"on_each_member's_sign": {"agree": 2, "disagree": 0}, "on_each_pair's_order": {"agree": 1, "disagree": 0}, "mean_difference": 0.21, "mean_absolute_difference_as_percent_of_the_mean_size": 13.3, "mean_absolute_difference_in_changes_between_members_as_percent_of_their_mean_size": 64.0}, "optB88-vdW against rev-vdW-DF2": {"on_each_member's_sign": {"agree": 2, "disagree": 0}, "on_each_pair's_order": {"agree": 1, "disagree": 0}, "mean_difference": -0.035, "mean_absolute_difference_as_percent_of_the_mean_size": 7.3, "mean_absolute_difference_in_changes_between_members_as_percent_of_their_mean_size": 46.0}, "RPBE against rev-vdW-DF2": {"on_each_member's_sign": {"agree": 2, "disagree": 0}, "on_each_pair's_order": {"agree": 0, "disagree": 1}, "mean_difference": -0.575, "mean_absolute_difference_as_percent_of_the_mean_size": 41.5, "mean_absolute_difference_in_changes_between_members_as_percent_of_their_mean_size": 262.0}}}]}